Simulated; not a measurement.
{"formula": "CaAu2O4", "space_group": "I4_1/a", "property": "point defect", "of": {"defect": "Cl on O's site"}, "method": {"name": "DD-RSH-CAM supercell at one k-point, with the atoms held where r²SCAN left them after a search in PBEsol, and corrected for its size", "program": "VASP 6.6.1, with our DFT code for the band gap and the permittivities, and pydefect 0.10.1 for the correction", "known_error": "Seventeen donors' levels were 0.19 eV from measured ones on average, but the six deeper than 0.1 eV were 0.4 off and the worst 1.7."}, "notes": ["Charges from +1 to −1 were calculated, in a supercell of 70 atoms whose images lie 10.1 Å apart. There, at one mean-value k-point, away from Γ, VASP relaxed nine defect structures with PBEsol, and then, with r²SCAN, the best at each charge that the defect held. A relaxation stops, often at its first step in the second functional, once it is predicted to gain under 4 meV more in the first or 8 meV in the second, and that gain is counted. One that runs out of steps may have up to 50 meV left. The size correction (after Kumagai and Oba) uses a static permittivity of 9.5 to 11.8 by axis.", "Each charge's spin was chosen in PBEsol, at a k-point that splits degenerate levels, so a higher one may be the true one. Only the nearest neighbours are listed, so longer bonds may be left out.", "The remaining notes are on the crystal's structure and ground state.", "The measured crystal that matches it was made under high pressure, and may be only metastable at normal pressure.", "In our tests on compounds of Rh, Ir, Pd, Pt or Au with oxygen or a halogen, the gap in r²SCAN was typically 30 to 50% narrower than HSE06's, which may itself be too wide.", "With spin–orbit coupling a gap in r²SCAN is usually too narrow, so it needn't be nearer the real one than the gap without."], "caution": "Some of these results are doubtful; see the notes after them.", "values": {"host_band_gap_eV": 4.16, "stable_charges": [1, 0, -1], "transition_levels": [{"charges": "+1/0", "above_valence_band_eV": 3.01, "below_conduction_band_eV": 1.15}, {"charges": "0/-1", "above_valence_band_eV": 3.45, "below_conduction_band_eV": 0.71}]}, "structure": {"origin_choice": 2, "cell": {"a": 6.012, "c": 10.07}, "sites": [["Ca", "4a", 0, 0.25, 0.125], ["Au", "8d", 0, 0, 0.5], ["O", "16f", 0.1564, 0.0445, 0.3256]], "relaxed_in": "r²SCAN", "starting_structure": "a measured one from the Crystallography Open Database"}, "ground_state": {"method": "r²SCAN", "program": "our DFT code", "energy_above_hull_meV_per_atom": 0, "magnetic_order": "none"}, "notes_on_the_results": {"notes": ["VASP then ran DD-RSH-CAM on three of the defect's structures and on the perfect cell, with the atoms held. Those are the states that were stable in r²SCAN or might become so, and the hybrid hasn't tested any other charge. The valence-band top is the perfect cell's highest level, moved by r²SCAN's step from its k-point to the true top, and the gap of 4.2 eV is DD-RSH-CAM's by our DFT code. These values leave out spin–orbit coupling, which narrows the ground state's gap by 0.15 eV. DD-RSH-CAM's share of exact exchange falls from 100% at short range to 16% at long range, which is the inverse of the crystal's electronic permittivity, and is half way between at 0.3 Å. Where a band edge is made of d levels whose shell isn't full, DD-RSH-CAM's gap can be far too wide: by 1 to 3 eV in the monoxides from MnO to NiO (Liu et al., 2020, J. Phys.: Condens. Matter 32, 015502). In our tests it is 0.7 eV too wide in TiO₂, whose shell is empty, and in LiCoO₂, whose cobalt has no moment, it is 6.5 eV where HSE06 gives 4.2.", "As the Fermi level rises through the gap, the defect's charge goes from +1 to 0, then −1. (+1/0) lies 3.01 eV above the valence-band top and 1.15 eV below the conduction-band bottom. (0/−1) lies 3.45 eV above the valence-band top and 0.71 eV below the conduction-band bottom.", "Counting from the valence-band top, the study from r²SCAN's energies, in HSE06's gap of 3.4 eV, has (+1/0) at 2.50 eV; (0/−1) at 2.89 eV. That puts (+1/0) 0.85 eV and (0/−1) 0.46 eV below HSE06's conduction-band bottom.", "At a charge of +1, it has 2 Au at 2.26 Å, 2 Ca at 2.72 Å and 1 O at 2.73 Å, where O had 2 Au at 2.01 Å, 2 Ca at 2.46 to 2.55 Å and 1 O at 2.67 Å. At a charge of 0, with one unpaired electron and 61% of the atoms' spin on one Au and one O, it has 2 Au at 2.26 to 2.39 Å, 2 Ca at 2.65 Å and 1 O at 2.73 Å, where O had 2 Au at 2.01 Å, 2 Ca at 2.46 to 2.55 Å and 1 O at 2.67 Å. At a charge of −1, with two unpaired electrons and 56% of the atoms' spin on two Au and one O, it has 2 Au at 2.34 to 2.41 Å, 2 Ca at 2.62 Å and 2 O at 2.80 Å, where O had 2 Au at 2.01 Å, 2 Ca at 2.46 to 2.55 Å and 2 O at 2.67 Å, and lies 0.3 Å off the site.", "At a charge of −1, DD-RSH-CAM leaves a force of 0.8 eV/Å, net of any in the perfect cell, on an atom, so that state might gain up to some tenths of an eV by relaxing."]}, "run_times": {"this_property": ["Our DFT code, r²SCAN DFPT permittivity and Born charges with their ground state (14 atoms, 75 k-points, further k-points of its own for the field's response): 10 s on 16 vCPUs (AMD EPYC).", "Our DFT code, RPA@r²SCAN dielectric matrix at one q-point with its ground state (14 atoms, 4 k-points, 759 empty bands, 150 eV screening cutoff): 15 s on 16 vCPUs (AMD EPYC).", "Our DFT code, DD-RSH-CAM single point (14 atoms, 4×4×4 k-mesh): 48 s on 16 vCPUs (AMD EPYC).", "Our DFT code, DD-RSH-CAM's screened stand-in single point with band energies (14 atoms, 4×4×4 k-mesh, bands at 1 k-point): 2.0 min on 16 vCPUs (AMD EPYC).", "Our DFT code, r²SCAN single point (14 atoms, 4×4×4 k-mesh): 8 s on 4 vCPUs (AMD EPYC).", "Our DFT code, HSE06 single point with band energies (14 atoms, 4×4×4 k-mesh, bands at 1 k-point): 33 s on 16 vCPUs (AMD EPYC).", "Our DFT code, r²SCAN single point with band energies (14 atoms, 5×5×5 k-mesh, bands at 4 k-points): 9 s on 4 vCPUs (AMD EPYC).", "Our DFT code, r²SCAN DFPT Γ-point phonons, permittivity and Born charges with their ground state (14 atoms, 75 k-points, further k-points of its own for the field's response): 26 s on 16 vCPUs (AMD EPYC).", "pydefect, finite-size charge corrections, 11 runs: 2 to 3 s each on 4 vCPUs, summing to 23 s.", "Its runs, timed or not, include those on the perfect crystal, and the semilocal search for the defect's structures."]}}